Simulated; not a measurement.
{"formula": "BiInS3", "space_group": "Pnma", "property": "point defect", "of": {"defect": "V on In's site"}, "method": {"name": "r²SCAN+rVV10 supercell at one k-point, searched from several starting structures in PBEsol, corrected for its size, and set against HSE06's band edges", "program": "VASP 6.6.1, with our DFT code for the band edges and the permittivity, and pydefect 0.10.1 for the correction", "known_error": "Twenty-nine levels of Ti to Cu, nearly all in tetrahedral semiconductors, were 0.2 eV from measured ones on average, but both in gaps of over 3.5 eV were 0.8 too high; formation energies were 0.5 eV off for Schottky and Frenkel pairs, nearly all in halides, and a like calculation of neutral oxygen vacancies was 0.8 eV off."}, "notes": ["Charges from +2 to −4 were calculated, in a supercell of 60 atoms whose images lie 10.1 Å apart. There, at one mean-value k-point, away from Γ, VASP relaxed 35 defect structures with PBEsol, and then, with r²SCAN+rVV10, the best at each charge that the defect held. A relaxation stops, often at its first step in the second functional, once it is predicted to gain under 4 meV more in the first or 8 meV in the second, and that gain is counted. One that runs out of steps may have up to 50 meV left. The size correction (after Kumagai and Oba) uses a static permittivity of 18 to 35 by axis.", "Where V has a partly filled d or f shell, its levels are less sure, since r²SCAN misplaces such a shell.", "The remaining notes are on the crystal's structure and ground state.", "Without spin–orbit coupling, the gap in r²SCAN+rVV10 of a compound of Pb, Bi or Po can be far wider than the real one, as it is in PbTe and Bi₂Te₃.", "With spin–orbit coupling a gap in r²SCAN+rVV10 is usually too narrow, so it needn't be nearer the real one than the gap without."], "caution": "Some of these results are doubtful; see the notes after them.", "values": {"host_band_gap_eV": 2.17, "stable_charges": [2, 1, 0, -1], "transition_levels": [{"charges": "+2/+1", "above_valence_band_eV": 0.66, "below_conduction_band_eV": 1.51}, {"charges": "+1/0", "above_valence_band_eV": 0.8, "below_conduction_band_eV": 1.37}, {"charges": "0/-1", "above_valence_band_eV": 1.64, "below_conduction_band_eV": 0.53}], "formation_energy_with_fermi_level_at_valence_band_top_eV": {"+2": -0.94, "+1": -0.28, "0": 0.52, "-1": 2.16}, "formation_energy_with_fermi_level_in_mid_gap_eV": 0.52, "growth_for_these_energies": {"favours_the_defect": "most", "chemical_potentials_from_elements_at_0_K_eV": {"V": -2.67, "In": -1.52}, "in_equilibrium_with": ["solid Bi₂S₃ from the Materials Project", "solid V₃S₄ from the Materials Project", "solid V₅S₈ from the Materials Project"]}, "unpaired_electrons": {"+2": 0, "+1": 1, "0": 2, "-1": 3}, "capture_of_a_carrier": {"charge_before": 1, "captures": "electron", "zero_phonon_line_eV": 1.37, "relaxation_energy_eV": 0.73, "mean_phonon_energy_meV": 25, "huang_rhys_factor": 28.8, "classical_barrier_to_nonradiative_capture_eV": 0.14, "emission_peak_if_radiative_eV": 0.64, "emission_width_at_300_K_eV": 0.48}}, "structure": {"cell": {"a": 9.333, "b": 3.903, "c": 13.11}, "sites": [["Bi", "4c", 0.0166, 0.25, 0.155], ["In", "4c", 0.1571, 0.25, 0.5428], ["S", "4c", 0.1605, 0.25, 0.9776], ["S", "4c", 0.3053, 0.25, 0.7095], ["S", "4c", 0.4965, 0.25, 0.1153]], "relaxed_in": "r²SCAN+rVV10", "starting_structure": "a calculated one from the Alexandria database"}, "ground_state": {"method": "r²SCAN+rVV10", "program": "our DFT code", "energy_above_hull_meV_per_atom": 0, "magnetic_order": "none"}, "notes_on_the_results": {"notes": ["Aligned by the mean electrostatic potential, HSE06's valence-band top lies 0.31 eV below r²SCAN+rVV10's, and its conduction-band bottom 0.15 eV above r²SCAN+rVV10's, whose gap is 1.72 eV with the supercell's settings. These values leave out spin–orbit coupling, which narrows the ground state's gap by 0.32 eV. Unless it is said below, a deep level stays put while those edges move, so its depth changes by that edge's shift.", "At a charge of +2, it has 5 S at 2.15 to 2.42 Å, where In had 6 S at 2.56 to 2.73 Å (of which 1 S is now 3.29 Å away), and lies 0.4 Å off the site. At a charge of +1, with one unpaired electron and 77% of the atoms' spin on one V, it has 5 S at 2.18 to 2.50 Å, where In had 6 S at 2.56 to 2.73 Å (of which 1 S is now 3.17 Å away), and lies 0.4 Å off the site. At a charge of 0, with two unpaired electrons and 87% of the atoms' spin on one V, it has 6 S at 2.43 to 2.55 Å, where In had 6 S at 2.56 to 2.73 Å. At a charge of −1, with three unpaired electrons and 86% of the atoms' spin on one V, it has 6 S at 2.47 to 2.60 Å, where In had 6 S at 2.56 to 2.73 Å.", "At a charge of +1 the defect can capture an electron from the conduction-band bottom, which frees 1.37 eV. The atoms then move, by 6.4 amu^½ Å in mass-weighted distance, and give 0.73 eV to phonons, so the emission peaks at 0.64 eV. Of that relaxation, 0.13 eV is the correction for the cell's size, mostly for the ions' polarisation beyond it. The motion and its forces are only those within the cell. By the forces that set off that motion, the phonons' mean energy is 25 meV, and so the Huang–Rhys factor is 29. That makes the band 0.32 eV wide at half its height in the cold, and 0.48 eV at 300 K. The two states' parabolas cross 0.14 eV up, which is the classical barrier to capture without light. Any error in HSE06's gap passes into these energies. Stiff modes rule the phonons' mean energy, so the Huang–Rhys factor is a lower bound. This isn't the light of a transition within V's own d or f shells, which wasn't calculated. In our tests in GaN, this method's emission peaks were 0.15 to 0.9 eV too low.", "With the Fermi level at the valence-band top, the formation energy is 6.41 eV at a charge of −2. By these runs that charge is never stable, and in a larger cell the defect may not keep it.", "With the Fermi level less than 0.47 eV above the valence-band top, or less than 0.01 eV below the conduction-band bottom, its energy is below zero, so it would form until it had pushed the Fermi level back.", "The charge +1 is stable by only 0.07 eV, which is within this method's error, so it may not be stable at all. Only the nearest neighbours are listed, so longer bonds may be left out.", "The remaining notes are on the crystal's structure and ground state.", "Learned potentials relaxed some other structures of this formula and put them higher, and DFT didn't calculate them, so one may still be lower."]}, "run_times": {"this_property": ["Our DFT code, r²SCAN single point, 2 runs (20 atoms): 10 s (20 k-points) and 20 s (84 k-points) on 4 vCPUs (AMD EPYC).", "Our DFT code, r²SCAN single point with band energies, 2 runs (20 atoms, 20 k-points): 10 s (bands at 32 k-points) and 13 s (bands at 67 k-points) on 16 vCPUs (AMD EPYC).", "Our DFT code, r²SCAN single point with band energies, 3 runs (20 atoms): from 15 s (20 k-points, bands at 10 k-points) to 16 s (20 k-points, bands at 17 k-points) on 4 vCPUs (AMD EPYC), summing to 46 s.", "Our DFT code, HSE06 single point with band energies (20 atoms, 24 k-points, bands at 3 k-points): 90 s on 32 vCPUs (AMD EPYC).", "Our DFT code, r²SCAN DFPT Γ-point phonons, permittivity and Born charges with their ground state (20 atoms, 36 k-points, further k-points of its own for the field's response): 70 s on 16 vCPUs (AMD EPYC).", "pydefect, finite-size charge corrections, 34 runs: 2 to 3 s each on 4 vCPUs (AMD EPYC), summing to 78 s.", "Its runs, timed or not, include those on the perfect crystal, and any on an element, but not those behind its hull of competing phases."]}}